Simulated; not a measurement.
{"formula": "BaSbSe2F", "space_group": "P4/nmm", "property": "Bader charges", "method": {"name": "r²SCAN+rVV10, with Bader's analysis of the density", "program": "our DFT code", "known_error": "In our tests on over 100 crystals, our DFT code's and VASP's mean charges of an element differed by 0.01 e in the median, and by about 0.3 e at most, in perchlorates, where our DFT code's match a calculation with all the electrons."}, "notes": ["Sites are numbered by element in the order of the structure's list, and are given only where an element's atoms differ by 0.05 e or more.", "A Bader charge is not an oxidation state: in a salt it's usually smaller, and in an alloy it also counts how the atoms share the space.", "Our own script averages the atoms' charges, and gives any maximum of the density on a bond between two like atoms of a non-metal or metalloid to those atoms.", "The values leave out spin–orbit coupling.", "The remaining notes are on the crystal's structure and ground state.", "The ground state's two gaps alone don't show whether spin–orbit coupling has inverted the bands."], "caution": "The crystal's structure or ground state is in some doubt; see the notes after the results.", "structure": {"origin_choice": 2, "cell": {"a": 4.2, "c": 14.651}, "sites": [["Ba", "2c", 0.25, 0.25, 0.1075], ["Sb", "2c", 0.25, 0.25, 0.6253], ["Se", "2c", 0.25, 0.25, 0.3915], ["Se", "2c", 0.25, 0.25, 0.797], ["F", "2a", 0.75, 0.25, 0]], "relaxed_in": "r²SCAN+rVV10", "starting_structure": "a calculated one from the Open Quantum Materials Database"}, "values": {"mean_charges_e": {"Ba": 1.58, "Sb": 1.01, "Se": -0.87, "F": -0.85}, "charges_of_unlike_sites_e": {"Se1": -0.73, "Se2": -1.01}, "mean_basin_volumes_Å3": {"Ba": 23.9, "Sb": 24.6, "Se": 33.2, "F": 14.3}}, "ground_state": {"method": "r²SCAN+rVV10", "program": "our DFT code", "energy_above_hull_meV_per_atom": 53, "magnetic_order": "none"}, "notes_on_the_results": {"notes": ["The remaining notes are on the crystal's structure and ground state.", "The crystal lies 53 meV per atom above another structure of this formula, a measured one (COD 1101163) in space group P-1.", "In r²SCAN+rVV10, a gap as narrow as this crystal's is often half the real one, or less."]}, "run_times": {"this_property": ["Our DFT code, r²SCAN+rVV10 single point with Bader charges (10 atoms, 243 k-points): 18 s on 4 vCPUs (AMD EPYC)."]}}